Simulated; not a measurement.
{"formula": "YZr2Zn2", "space_group": "Cmcm", "property": "electric field gradients and quadrupole couplings", "method": {"name": "r²SCAN", "program": "dft", "known_error": "In our tests on 74 crystals, 83 quadrupole couplings of various elements lay typically 10% from the measured ones, and within 25% four times in five, though small ones can be far off."}, "notes": ["The gradients are for atoms at rest. Vzz is the tensor's principal value of largest size. A coupling is the size of eQVzz/h, for the isotope's tabulated quadrupole moment Q (Stone, IAEA, INDC(NDS)-0833, 2021). A site's number counts its element's sites in the structure's order."], "caution": "Some of these results are doubtful; see the notes after them.", "structure": {"cell": {"a": 3.362, "b": 25.374, "c": 4.894}, "sites": [["Y", "4c", 0, 0.1464, 0.25], ["Zr", "4c", 0, 0.7676, 0.25], ["Zr", "4c", 0, 0.9547, 0.25], ["Zn", "4c", 0, 0.365, 0.25], ["Zn", "4c", 0, 0.5473, 0.25]], "relaxed_in": "r²SCAN", "starting_structure": "a calculated one from the Alexandria database"}, "values": {"sites": {"Y": {"Vzz_1e21_V_per_m2": 5.26, "asymmetry": 0.78}, "Zr1": {"Vzz_1e21_V_per_m2": 6.72, "asymmetry": 0.88, "isotope": "91Zr", "quadrupole_coupling_size_MHz": 28.6, "highest_NQR_line_MHz": 7.72}, "Zr2": {"Vzz_1e21_V_per_m2": -2.05, "asymmetry": 0.54, "isotope": "91Zr", "quadrupole_coupling_size_MHz": 8.73, "highest_NQR_line_MHz": 2.49}, "Zn1": {"Vzz_1e21_V_per_m2": 1.78, "asymmetry": 0.85, "Vzz_axis": "along c", "isotope": "67Zn", "quadrupole_coupling_size_MHz": 5.24, "highest_NQR_line_MHz": 1.42}, "Zn2": {"Vzz_1e21_V_per_m2": -1.11, "asymmetry": 0.79, "Vzz_axis": "along c", "isotope": "67Zn", "quadrupole_coupling_size_MHz": 3.28, "highest_NQR_line_MHz": 0.898}}}, "ground_state": {"method": "r²SCAN", "program": "dft", "energy_above_hull_meV_per_atom": 48, "magnetic_order": "none"}, "notes_on_the_results": {"notes": ["At Y, Zr1 and Zr2, a coarser mesh of k-points may change the gradient by up to a quarter, or by 0.04 × 10²¹ V/m² where it is small.", "Where the asymmetry is near 1, Vzz's sign and axis say little."]}, "run_times": {"this_property": ["r²SCAN single point with electric field gradients, 2 runs (10 atoms): 19 s (1,120 k-points) and 30 s (2,340 k-points) on 16 vCPUs (AMD EPYC)."]}}